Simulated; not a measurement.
{"formula": "FrKPo4", "space_group": "P4/mmm", "property": "optical response and colour of a metal", "method": {"name": "r²SCAN+rVV10", "program": "dft", "known_error": "In our tests on 21 metals, its reflectance near 633 nm missed the measured one by 4 percentage points in the median, but by 19 to 28 in copper, TiN and AuAl₂, and in an earlier test by 38 in VN."}, "notes": ["The spectrum is that of independent particles, without local fields or spin–orbit coupling. The free electrons' damping isn't calculated, but taken as 0.1 eV. The transitions between bands are smeared by 0.1 eV, and their lifetimes, which would smooth peaks and dips, are left out.", "The lowest plasmon is taken as the first energy at which ε₁ rises through zero with an ε₂ under 2, or under 5 if that zero is sharp. The strongest peak of energy loss can lie far higher.", "The remaining notes are on the crystal's structure and ground state.", "Nearly all the compounds of Fr and Po from which the hull is built are copies of like elements' compounds, so a missing competing phase is likelier than usual."], "structure": {"cell": {"a": 4.687, "c": 12.232}, "sites": [["Fr", "1a", 0, 0, 0], ["K", "1d", 0.5, 0.5, 0.5], ["Po", "4i", 0, 0.5, 0.2681]], "relaxed_in": "r²SCAN+rVV10", "starting_structure": "a guess, made by putting other elements into another crystal's structure, with its cell estimated from like compounds, by learned potentials and a fit to DFT's volumes"}, "values": {"unscreened_plasma_energy_of_free_electrons_eV": 6.6, "least_unscreened_plasma_energy_over_polarisations_eV": 0.41, "polarisation_of_plasmon_and_onset": "across c", "lowest_plasmon_eV": 4.11, "interband_onset_eV": null, "width_of_clear_window_above_plasmon_eV": 0.41, "reflectance_percent": {"450 nm": 69, "550 nm": 69, "633 nm": 69, "650 nm": 69}, "permittivity_at_633_nm": {"ε1": -7.8, "ε2": 0.7}, "interband_ε2": {"0.5 eV": 2.1, "0.75 eV": 0.54, "1 eV": 0.27, "1.25 eV": 0.18, "1.5 eV": 0.14, "2 eV": 0.12, "3 eV": 0.18, "5 eV": 3.4}, "plasmonic_quality_−ε1/ε2_at_633_nm": 11, "colour_CIELAB": {"L*": 87, "a*": 0, "b*": 0, "C*": 0}, "sunlight_absorbed_by_an_opaque_piece_percent": 31, "daylight_through_a_10_nm_film_percent": 66, "width_of_hyperbolic_range_eV": 3.68, "absorption_of_a_small_sphere_in_water_um2_per_um3": {"400 to 700 nm": 57, "700 to 1350 nm": 0.39}, "mean_interband_ε2_from_800_to_2500_nm": 0.44}, "ground_state": {"method": "r²SCAN+rVV10", "program": "dft", "energy_above_hull_meV_per_atom": 46, "magnetic_order": "none"}, "notes_on_the_results": {"notes": ["A reflectance is a flat surface's at normal incidence, and the colour is that of its mirror reflection in daylight. They and ε are means over polarisations. The film is free-standing, and the sunlight is AM1.5G. The sphere is far smaller than the wavelength, and a value for a range is a mean over photon energy.", "The crystal is so anisotropic that the film is calculated from the whole tensor of ε, and not from its mean. The film's value is the daylight that passes through flat grains which are much wider than the wavelength, averaged over all their orientations, for unpolarised light that falls face on. A single crystal 10 nm thick would pass 36 to 80%, depending on its orientation. A film whose grains are far smaller than its thickness would pass 60%, by Bruggeman's effective medium. We haven't tested either model of the grains against a measured film, and grains of a size between them can give a value outside both.", "The free electrons' plasma energy is 6.60 eV (8.1 across c and 0.4 along c). The plasmon is given for light polarised across c, where the crystal conducts best. With the transitions between bands, the lowest plasmon lies at 4.11 eV, where that polarisation's ε₁ rises through zero and ε₂, with the free electrons' part, is 0.46. By axis, the lowest plasmons are: 4.11 eV across c and none under 8 eV (a zero at 0.17 eV is too damped) along c.", "Up to 8 eV, the mean ε₂ of the transitions between bands has a local peak of 5.3 at 5.7 eV. For light polarised across c, the ε₂ of the transitions between bands is already over 1 at 0.3 eV, the lowest energy that is looked at, so no onset is given. But it falls under 1 higher up. Counting only energies below 5 eV, it stays there longest from 0.69 eV, and that stretch ends at 4.52 eV. It stays under 1 from the plasmon up to 4.52 eV, which is a clear window of 0.41 eV.", "At 633 nm, by axis, ε is −14 + 1.0i across c and 5.2 + 0.10i along c. Depending on the polarisation, it reflects 97% across c and 15% along c, a contrast of 82 points.", "Between 0.5 and 5 eV, a small sphere of it in water absorbs with its most prominent peak at 3.08 eV, where its cross-section for each volume is 634 μm² per μm³ and ε is −3.5 + 0.35i for the polarisation that absorbs most. The sphere's plasmon needs ε₁ near −3.5 and a small ε₂.", "From 0.3 eV, the lowest energy that is looked at, to 3.98 eV the crystal is hyperbolic: ε₁ is negative for one polarisation and positive for another, and in both larger in size than ε₂. The loss matters least at 2.24 eV, where ε is −10 + 0.69i across c and 5.3 + 0.13i along c. Its upper end is set by the negative ε₁, and just beyond it ε is −0.46 + 0.47i across c.", "The remaining notes are on the crystal's structure and ground state.", "Spin–orbit coupling takes the ground state's density of states at the Fermi level from 0.32 to 0.39 per eV per atom."]}, "run_times": {"this_property": ["r²SCAN+rVV10 single point with independent-particle optics (6 atoms, 256 k-points, 70 empty bands, k·p interpolation between the k-points): 39 min on 4 vCPUs (Intel Xeon)."]}}